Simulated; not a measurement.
{"material": "amorphous SiO₂/largely crystalline HfO₂ with an oxide layer of 50% Ge and 50% Lu", "family": "dipole layers between amorphous silica and largely crystalline hafnia", "design": {"dopant": "Ge", "codopant": "Lu", "share": 50}, "added_cations_1e14_per_cm2": {"Ge": 3.63, "Lu": 3.63}, "method": "Learned potentials made this structure. NEP89 quenched the two films, and PET-MAD relaxed them, and then, with every mass set to 25 u, melted the middle of the stack at 5000 K, held it at 3200 K for 4.5 ps, cooled it to 1400 K in 9 ps and then to 100 K, and relaxed it. r²SCAN at 500 eV (PAW, Γ point, dipole correction) then relaxed it for up to 12 steps, towards 0.12 eV/Å. Atoms tagged 0 stayed where the potentials put them, and those tagged 2 moved as one body. The undoped stacks' and crystalline oxides' values were calculated beforehand in the DFT code, with the same PAW files. A threshold shift is the vacuum step of a blank, which is the same stack with a layer of HfO₂, less this stack's.", "check_against_measurements": "This method missed its check: for six elements, differences between mean shifts were 0.32 V off, where 0.25 was allowed and predicting no change gives 0.44. That supports a large change's direction, and not its size. The other quantities are unchecked. No measured shift was compared for Ge. No measured shift was compared for Lu.", "limits": "There is no silicon channel, gate metal or fixed charge, and the layer was put at the interface by hand. The potentials have no explicit long-range electrostatics. PET-MAD's energies favour large dipoles more than r²SCAN's do, so it probably exaggerates differences between layers. The slab's free faces can set its gap. The melt's height is fixed by an assumed volume for each oxide, which the added thickness mostly repeats.", "note": "This is one small glass. Its step scatters from glass to glass by 0.6 to 1.2 V, depending on the layer, so only the mean of many is a prediction. A state's shares are as the DFT code divides it among the atoms, and another division would give other shares.", "zero_of_the_shifts": "The blank only adds HfO₂ to HfO₂, which should shift nothing, yet its vacuum step lies 0.26 ± 0.05 V from that of the stack with no layer, for an unknown cause. So the zero of these shifts is unsure by about that much, and those from the blank were mostly more negative than the measured ones. This layer's mean shift is negative from the blank and positive from the stack with no layer, so the calculation doesn't show which way it moves a threshold.", "threshold_shift_of_all_cells_V": {"mean": -0.124, "standard_error": 0.075, "cells": 124, "mean_from_the_stack_with_no_layer": 0.142}, "r2SCAN": {"vacuum_step_hafnia_less_silica_eV": 1.635, "slab_gap_eV": 2.176, "highest_filled_state_shares": {"O": 0.95, "Si": 0.0, "Hf": 0.05, "Lu": 0.0, "Ge": 0.0}, "lowest_empty_state_shares": {"O": 0.6, "Si": 0.4, "Hf": 0.0, "Lu": 0.0, "Ge": 0.0}, "threshold_shift_V": -3.243, "largest_force_left_eV_per_angstrom": 0.105, "dopants": {"Ge": {"effective_coordination_number": 4.18, "oxygen_bond_angstrom": 1.781, "share_of_its_oxygens_on_Si": 0.19, "share_of_its_oxygens_on_Hf": 0.75}, "Lu": {"effective_coordination_number": 5.63, "oxygen_bond_angstrom": 2.216, "share_of_its_oxygens_on_Si": 0.25, "share_of_its_oxygens_on_Hf": 0.81}}, "Si_O_Si_bridges": 43, "oxygens_on_one_Si": 9, "O_O_bonds": 0}, "structure_from_the_learned_potentials": {"cell_angstrom": [10.5, 10.5, 29.0], "elements": "O O O Si O Si O Si O O O Si Si O Si O Si O O Si O O O Si Si O O O Si Si O Si O Si O Si O Si O Si O O Si O Si O O O O Si O O O O O O O O O O Si O Si O Si O O O O O Si O Hf Hf O Hf O O O O O O Hf O Hf Hf O Hf O Hf O O O O O Hf Hf Hf O O Hf O Hf O O O O Hf Hf O O O Hf O O O Hf O O Hf O O O Hf O O O O O O Hf O Hf O O O Hf O O Hf O O Hf O O Lu O O O O O Lu Lu O O O O Ge O Ge Lu Ge O Ge O O", "tags": "1110100110100011111010010000001110010101011001001011010100111100100011102221121221221211112211121112121211212121221211222122212121112122121212211111111111111111111111", "positions_angstrom": [[2.78, 6.026, 10.034], [7.037, 5.431, 12.407], [4.556, 0.374, 9.847], [3.048, 6.274, 8.491], [3.797, 0.664, 16.318], [3.704, 4.766, 6.026], [3.866, 1.414, 7.536], [4.436, 0.539, 11.493], [3.253, 2.01, 14.214], [5.513, 8.206, 5.411], [7.126, 7.988, 12.545], [8.765, 9.824, 6.344], [5.03, 0.634, 8.353], [2.208, 0.648, 5.587], [2.314, 9.005, 11.516], [4.923, 1.791, 12.345], [5.579, 7.939, 8.638], [7.95, 9.84, 10.894], [8.532, 1.637, 9.838], [8.962, 6.721, 6.535], [5.121, 6.763, 13.76], [8.94, 5.704, 7.815], [10.147, 10.12, 5.499], [3.837, 7.792, 13.742], [7.987, 1.631, 8.33], [7.657, 6.452, 5.564], [0.04, 3.918, 8.972], [5.44, 9.821, 7.462], [5.764, 9.775, 5.855], [8.961, 4.293, 8.611], [2.957, 10.479, 11.947], [6.719, 9.015, 11.42], [1.396, 1.476, 9.035], [3.611, 1.467, 5.936], [2.461, 5.691, 5.423], [6.727, 6.679, 13.434], [8.666, 0.412, 7.534], [9.997, 2.484, 12.602], [1.766, 6.825, 7.67], [1.122, 10.36, 9.154], [6.324, 6.992, 7.609], [8.138, 4.55, 10.01], [2.594, 4.918, 11.22], [6.371, 1.542, 8.403], [6.106, 6.777, 6.003], [8.355, 2.039, 15.69], [8.414, 3.063, 7.681], [5.112, 5.533, 5.6], [2.149, 9.317, 9.901], [1.471, 6.856, 6.061], [6.241, 8.319, 9.981], [10.288, 10.244, 10.057], [4.819, 0.511, 5.259], [3.817, 4.602, 12.19], [8.879, 8.308, 6.94], [9.382, 6.306, 11.515], [3.632, 4.993, 7.646], [3.628, 3.132, 5.613], [3.407, 7.952, 12.144], [0.34, 2.441, 11.209], [9.075, 0.474, 10.845], [5.519, 9.898, 12.017], [1.202, 9.896, 6.006], [1.726, 8.403, 5.526], [8.4, 4.997, 11.59], [1.096, 9.805, 7.61], [4.09, 7.516, 8.69], [7.354, 10.024, 5.527], [8.991, 3.76, 12.436], [2.346, 3.61, 10.262], [0.994, 2.864, 9.823], [10.402, 6.494, 5.793], [4.114, 9.371, 23.307], [9.371, 9.366, 23.319], [5.261, 0.618, 23.741], [2.949, 9.328, 19.611], [1.564, 4.044, 20.092], [0.334, 2.366, 21.922], [4.023, 4.051, 19.352], [5.586, 5.87, 21.922], [5.257, 4.121, 23.736], [7.206, 7.573, 20.126], [4.11, 5.868, 23.306], [8.117, 2.366, 21.736], [4.25, 3.636, 13.885], [1.452, 0.618, 22.204], [1.459, 5.806, 18.292], [0.174, 7.547, 18.535], [10.307, 6.864, 14.151], [0.249, 4.067, 18.417], [0.337, 9.368, 21.924], [8.112, 5.87, 21.735], [1.609, 0.582, 20.062], [6.352, 2.064, 17.811], [6.991, 4.123, 20.084], [1.446, 7.617, 22.2], [9.15, 7.624, 15.65], [2.95, 2.426, 19.617], [6.256, 6.342, 17.883], [2.82, 0.623, 23.679], [0.312, 0.549, 18.328], [0.014, 7.612, 23.734], [7.74, 2.408, 19.399], [5.256, 7.618, 23.737], [2.645, 7.36, 14.733], [7.065, 0.603, 20.048], [8.075, 0.618, 23.697], [7.65, 5.838, 19.175], [4.111, 2.368, 23.309], [4.086, 0.667, 19.296], [2.86, 5.864, 21.717], [6.271, 9.093, 18.192], [1.448, 4.116, 22.201], [2.865, 9.379, 21.719], [4.274, 7.612, 19.77], [5.592, 9.371, 21.927], [5.215, 0.275, 17.626], [0.546, 4.214, 16.488], [2.817, 4.119, 23.675], [9.368, 2.364, 23.318], [0.332, 5.865, 21.918], [8.736, 7.61, 17.705], [8.071, 7.619, 23.692], [6.702, 4.119, 22.218], [0.014, 4.115, 23.736], [1.561, 9.335, 18.161], [2.864, 2.366, 21.718], [9.912, 9.309, 19.376], [2.818, 7.62, 23.669], [0.888, 8.406, 12.042], [7.921, 9.321, 19.44], [3.005, 4.333, 15.168], [9.366, 5.864, 23.318], [0.835, 0.502, 16.377], [8.07, 4.117, 23.692], [8.12, 9.376, 21.736], [3.062, 5.8, 19.522], [0.018, 0.615, 23.739], [1.668, 7.64, 20.088], [6.706, 0.619, 22.221], [9.655, 5.684, 19.134], [5.591, 2.368, 21.928], [6.701, 7.619, 22.219], [1.649, 2.35, 18.07], [1.372, 5.47, 12.14], [4.89, 0.643, 14.406], [3.687, 6.439, 17.586], [7.566, 6.702, 14.795], [0.335, 2.504, 13.919], [9.704, 2.341, 19.063], [8.65, 0.255, 17.797], [2.37, 9.382, 16.106], [2.038, 5.887, 16.168], [5.88, 3.267, 15.172], [9.186, 1.055, 12.345], [4.085, 9.258, 14.397], [3.956, 8.995, 17.616], [5.048, 7.576, 18.111], [6.423, 0.159, 15.86], [7.082, 3.054, 16.445], [1.58, 2.481, 15.569], [8.173, 0.333, 16.09], [7.963, 4.035, 17.63], [0.269, 6.79, 12.502], [8.897, 9.517, 15.234], [0.582, 7.629, 16.546]]}, "structure_after_r2SCAN": {"cell_angstrom": [10.5, 10.5, 29.0], "elements": "O O O Si O Si O Si O O O Si Si O Si O Si O O Si O O O Si Si O O O Si Si O Si O Si O Si O Si O Si O O Si O Si O O O O Si O O O O O O O O O O Si O Si O Si O O O O O Si O Hf Hf O Hf O O O O O O Hf O Hf Hf O Hf O Hf O O O O O Hf Hf Hf O O Hf O Hf O O O O Hf Hf O O O Hf O O O Hf O O Hf O O O Hf O O O O O O Hf O Hf O O O Hf O O Hf O O Hf O O Lu O O O O O Lu Lu O O O O Ge O Ge Lu Ge O Ge O O", "tags": "1110100110100011111010010000001110010101011001001011010100111100100011102221121221221211112211121112121211212121221211222122212121112122121212211111111111111111111111", "positions_angstrom": [[2.755, 5.977, 10.005], [7.012, 5.344, 12.27], [4.537, 0.238, 9.793], [3.048, 6.274, 8.491], [3.832, 0.451, 16.153], [3.704, 4.766, 6.026], [3.866, 1.414, 7.536], [4.412, 0.44, 11.43], [3.284, 1.806, 14.023], [5.513, 8.206, 5.411], [7.133, 7.899, 12.51], [8.765, 9.824, 6.344], [5.03, 0.634, 8.353], [2.208, 0.648, 5.587], [2.311, 8.883, 11.434], [4.922, 1.743, 12.158], [5.577, 7.925, 8.645], [7.923, 9.802, 10.862], [8.522, 1.602, 9.832], [8.962, 6.721, 6.535], [5.1, 6.617, 13.612], [8.94, 5.704, 7.815], [10.147, 10.12, 5.499], [3.814, 7.62, 13.566], [7.987, 1.631, 8.33], [7.657, 6.452, 5.564], [0.04, 3.918, 8.972], [5.44, 9.821, 7.462], [5.764, 9.775, 5.855], [8.961, 4.293, 8.611], [2.943, 10.362, 11.874], [6.723, 8.95, 11.416], [1.363, 1.439, 8.99], [3.611, 1.467, 5.936], [2.461, 5.691, 5.423], [6.698, 6.549, 13.332], [8.666, 0.412, 7.534], [9.999, 2.419, 12.564], [1.766, 6.825, 7.67], [1.099, 10.33, 9.153], [6.324, 6.992, 7.609], [8.1, 4.48, 9.969], [2.628, 4.82, 11.15], [6.371, 1.542, 8.403], [6.106, 6.777, 6.003], [8.385, 1.762, 15.404], [8.414, 3.063, 7.681], [5.112, 5.533, 5.6], [2.112, 9.242, 9.838], [1.471, 6.856, 6.061], [6.26, 8.249, 9.981], [10.268, 10.195, 10.048], [4.819, 0.511, 5.259], [3.878, 4.528, 12.068], [8.879, 8.308, 6.94], [9.401, 6.205, 11.403], [3.632, 4.993, 7.646], [3.628, 3.132, 5.613], [3.446, 7.833, 11.955], [0.316, 2.377, 11.147], [9.055, 0.43, 10.833], [5.512, 9.829, 11.995], [1.202, 9.896, 6.006], [1.726, 8.403, 5.526], [8.404, 4.916, 11.536], [1.096, 9.805, 7.61], [4.09, 7.516, 8.69], [7.354, 10.024, 5.527], [8.987, 3.689, 12.395], [2.37, 3.529, 10.175], [0.984, 2.828, 9.787], [10.402, 6.494, 5.793], [4.109, 9.019, 23.009], [9.366, 9.014, 23.021], [5.256, 0.266, 23.443], [2.97, 9.012, 19.339], [1.546, 3.71, 19.799], [0.33, 2.014, 21.624], [4.003, 3.727, 19.038], [5.581, 5.518, 21.624], [5.252, 3.769, 23.438], [7.192, 7.229, 19.837], [4.105, 5.515, 23.008], [8.112, 2.014, 21.438], [4.301, 3.425, 13.708], [1.447, 0.266, 21.906], [1.443, 5.497, 18.026], [0.177, 7.236, 18.314], [10.292, 6.537, 14.038], [0.216, 3.772, 18.149], [0.332, 9.016, 21.626], [8.107, 5.518, 21.437], [1.604, 0.274, 19.776], [6.402, 1.777, 17.538], [6.983, 3.769, 19.79], [1.442, 7.265, 21.902], [9.126, 7.39, 15.492], [2.937, 2.105, 19.336], [6.232, 5.996, 17.605], [2.816, 0.271, 23.381], [0.314, 0.238, 18.069], [0.009, 7.26, 23.436], [7.76, 2.054, 19.16], [5.251, 7.266, 23.439], [2.563, 7.153, 14.449], [7.036, 0.248, 19.721], [8.07, 0.266, 23.399], [7.627, 5.491, 18.905], [4.106, 2.015, 23.01], [4.097, 0.35, 19.065], [2.855, 5.512, 21.419], [6.281, 8.746, 17.9], [1.443, 3.764, 21.903], [2.861, 9.027, 21.421], [4.28, 7.283, 19.486], [5.587, 9.019, 21.629], [5.269, -0.035, 17.438], [0.559, 3.936, 16.236], [2.812, 3.767, 23.377], [9.364, 2.011, 23.02], [0.327, 5.513, 21.62], [8.706, 7.365, 17.494], [8.066, 7.266, 23.394], [6.697, 3.766, 21.92], [0.009, 3.763, 23.438], [1.578, 9.046, 17.908], [2.859, 2.014, 21.42], [9.924, 9.004, 19.127], [2.813, 7.268, 23.371], [0.907, 8.251, 11.976], [7.932, 8.956, 19.154], [3.086, 4.12, 15.002], [9.361, 5.512, 23.02], [0.843, 0.205, 16.11], [8.066, 3.765, 23.394], [8.116, 9.024, 21.438], [3.061, 5.48, 19.232], [0.013, 0.263, 23.441], [1.675, 7.314, 19.801], [6.701, 0.267, 21.923], [9.637, 5.394, 18.851], [5.586, 2.016, 21.63], [6.696, 7.267, 21.921], [1.637, 2.039, 17.786], [1.368, 5.29, 12.049], [4.917, 0.454, 14.279], [3.652, 6.174, 17.284], [7.524, 6.476, 14.683], [0.408, 2.398, 13.815], [9.706, 2.019, 18.791], [8.679, -0.066, 17.51], [2.361, 9.125, 15.887], [1.974, 5.631, 15.898], [5.926, 2.956, 14.925], [9.172, 0.999, 12.326], [4.067, 9.059, 14.25], [3.982, 8.721, 17.352], [5.042, 7.255, 17.821], [6.462, -0.144, 15.633], [7.136, 2.777, 16.2], [1.687, 2.202, 15.446], [8.211, 0.062, 15.816], [8.039, 3.77, 17.349], [0.293, 6.624, 12.418], [8.917, 9.245, 14.937], [0.552, 7.384, 16.336]]}, "run_times": ["melt and quench of 2 cells with the learned potential PET-MAD, 64 runs (166 atoms): 2,081 to 5,269 s each on 4 vCPUs (AMD EPYC, Intel Xeon).", "r²SCAN relaxation, 128 runs (166 atoms): 111 to 739 s each on 16 vCPUs (AMD EPYC, Intel Xeon).", "HSE06 single point, 4 runs (166 atoms): 415 to 2,049 s each on 16 vCPUs (AMD EPYC, Intel Xeon)."]}